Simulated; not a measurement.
{"formula": "RuRhPt6", "space_group": "P4/mmm", "property": "plasma frequency and Fermi velocity", "method": {"name": "r²SCAN", "program": "The DFT code and BoltzTraP2 26.3.1", "known_error": "In our tests on 28 metals, its plasma frequencies missed the measured ones by 13% in the median and were mostly too high, most of all in the magnets Fe and FeSn, at 1.7 and 2.6 times the measured."}, "notes": ["BoltzTraP2 interpolated the bands from 7199 irreducible k-points. The sums over the Fermi surface are at 300 K, without spin–orbit coupling. The plasma frequency is Drude's, unscreened. All electrons are taken to have one mean free path λ, which isn't calculated. Correlations that make electrons heavier are left out.", "These are the figures of the magnetic order that is given, and can change much with that order.", "The remaining notes are on the crystal's structure and ground state.", "The magnetic orders were compared without spin–orbit coupling, which is strong on Ru, and can change which is lowest.", "r²SCAN can give a metal moments that are too large, or that the real one lacks, and can choose the wrong order."], "values": {"plasma_frequency_eV": 4.5, "rms_fermi_velocity_1e5_m_per_s": 3.01, "resistivity_times_mean_free_path_1e-16_ohm_m2": 8.17, "lowest_plasma_frequency_eV": 4.38, "highest_plasma_frequency_eV": 4.56, "resistivity_times_mean_free_path_along_best_axis_1e-16_ohm_m2": 7.92, "resistivity_times_mean_free_path_along_worst_axis_1e-16_ohm_m2": 8.75}, "structure": {"cell": {"a": 3.916, "c": 7.804}, "sites": [["Ru", "1a", 0, 0, 0], ["Rh", "1b", 0, 0, 0.5], ["Pt", "1c", 0.5, 0.5, 0], ["Pt", "1d", 0.5, 0.5, 0.5], ["Pt", "4i", 0, 0.5, 0.2482]], "relaxed_in": "r²SCAN", "starting_structure": "a calculated one from the Alexandria database"}, "ground_state": {"method": "r²SCAN", "program": "dft", "energy_above_hull_meV_per_atom": 25, "magnetic_order": "antiferromagnetic"}, "notes_on_the_results": {"notes": ["The plasma frequency is 4.56 eV in the ab plane and 4.38 along c, with a root mean square of 4.50. On their own k-mesh, these sums have 1.28 states per eV and atom at the Fermi level.", "The resistivity times λ is 7.92 × 10⁻¹⁶ Ω m² in the ab plane and 8.75 along c, with a harmonic mean of 8.17."]}, "run_times": {"this_property": ["r²SCAN single point with band energies, 51 runs (16 atoms, 400 k-points, spin-polarised): from 38 s (bands at 200 k-points) to 5.6 min (bands at 289 k-points) on 16 vCPUs, summing to 72 min.", "BoltzTraP2, band interpolation and Boltzmann transport, 5 runs (16 atoms): from 5 s (30 bands, 63 irreducible k-points) to 52 s (44 bands, 2,601 irreducible k-points) on 4 vCPUs (AMD EPYC), summing to 85 s.", "BoltzTraP2, band interpolation and Boltzmann transport (16 atoms, 44 bands, 7,199 irreducible k-points): 4.3 min on 32 vCPUs (AMD EPYC).", "Together these used 22 vCPU-hours."]}}